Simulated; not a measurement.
{"formula": "LaPd5Au2", "space_group": "I4/mmm", "property": "orbital make-up of the electronic states", "method": {"name": "r²SCAN, with Löwdin's projections of the states", "program": "our DFT code", "known_error": "In our tests on 61 crystals, our DFT code and VASP agreed within 0.05 eV on a centre and 1 point on a share nine times in ten, but another choice of orbitals often changes a share by 10 to 60% of itself, and typically moves a centre by 0.1 eV, or by 0.3 for an early metal's d and 0.7 for a metal's p."}, "notes": ["Our DFT code projects the states on free atoms' orbitals, made orthogonal by Löwdin's method, and our own script averages over energy, so counts and shares are approximate.", "A shell's centre is the mean energy of the middle 80% of its filled states, over all its element's atoms, and its marks are the means around their 10% and 90% points. Its count includes its share of the bonds, so a formally empty shell has one too.", "Energies are from the Fermi level, and states are counted down to −12 eV, or −17 for La 5d. A shell may have gaps between its marks, so its centre is a mean and needn't be a level. Weight in a distant band can pull a mark far out, and the centre too.", "Densities of states are of both spins, and are converged to about 5%, except beside narrow peaks and in dips. Those at the Fermi level are averaged over about 0.1 eV, so beside a steep edge they take in its tail.", "The d shell of La is wide enough to take in part of the neighbours' states, so its weight in the filled states and at the Fermi level can be too high.", "The f shell of La is empty in the free atom, so its count is mixed in from other states, and its weight in the filled states and at the Fermi level depends much on the projection.", "These states are calculated without spin–orbit coupling, which would split Au 5d."], "caution": "Some of these results are doubtful; see the notes after them.", "structure": {"cell": {"a": 4.234, "c": 15.538}, "sites": [["La", "2a", 0, 0, 0], ["Pd", "2b", 0, 0, 0.5], ["Pd", "8g", 0, 0.5, 0.1309], ["Au", "4e", 0, 0, 0.2521]], "relaxed_in": "r²SCAN", "starting_structure": "a calculated one from the Alexandria database"}, "values": {"filled_shells": {"La 5d": {"electrons_per_atom": 2.1, "centre_eV": -2.86, "lower_mark_eV": -4.5, "upper_mark_eV": -1.0}, "La 4f": {"electrons_per_atom": 0.3, "centre_eV": -2.14, "lower_mark_eV": -3.6, "upper_mark_eV": -0.9}, "Pd 4d": {"electrons_per_atom": 9.4, "centre_eV": -2.33, "lower_mark_eV": -4.2, "upper_mark_eV": -0.9}, "Au 5d": {"electrons_per_atom": 9.7, "centre_eV": -3.9, "lower_mark_eV": -5.4, "upper_mark_eV": -1.4}}, "states_at_the_fermi_level_per_eV_per_atom": 0.26, "mean_states_per_eV_per_atom_in_ranges_from_the_fermi_level": {"−1.5 to 0 eV": 1.3, "−0.3 to 0 eV": 0.28, "0 to 0.3 eV": 0.23, "0 to 1.5 eV": 0.29}, "shares_at_the_fermi_level_percent": {"Pd 4d": 27, "La 5d": 14, "Au 5d": 11, "La 4f": 1, "the rest": 47}, "states_at_the_fermi_level_per_eV_per_atom_of_its_element": {"La 5d": 0.28, "La 4f": 0.023, "Pd 4d": 0.11, "Au 5d": 0.11}}, "ground_state": {"method": "r²SCAN", "program": "our DFT code", "energy_above_hull_meV_per_atom": 53, "magnetic_order": "none"}, "notes_on_the_results": {"notes": ["Within 1.5 eV of the Fermi level the density of states, per eV and atom and averaged over about 0.1 eV, is highest (2.39) at the lower end of that range. Within 1.5 eV of the Fermi level it is lowest (0.10) at +0.50 eV.", "The rest of the states lies in shells that aren't named, such as most elements' outer s, or in no orbital, as between the atoms. At the Fermi level it is so large that the named shells are a poor description. Most metals' empty p shells aren't projected on, so their neighbours' counts and shares take in part of that weight."]}, "run_times": {"this_property": ["Our DFT code, r²SCAN single point with density of states (8 atoms, 9×9×9 k-mesh, 16×16×16 k-mesh for the density of states): 23 s on 16 vCPUs (AMD EPYC)."]}}